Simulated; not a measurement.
{"fragment": "N2H4", "formula": "H4N2", "covered_by": "hfac*, 2 in the cell, or 1.3 a nm²", "abbreviations": {"hfac": "hexafluoroacetylacetonate, C5HO2F6"}, "face": "Ru(0001)", "about": "Part of a network of reactions for the thermal atomic layer deposition of Ru on itself. The slab was cut from the crystal at rev-vdW-DF2's lattice (a = 2.711, c = 4.276 Å), and is 6.4 Å thick, with its lowest 50% of atoms held. In rev-vdW-DF2's tests of this slab with Cl, CO and an adatom, a finer k-mesh than the energies' moved an energy of adsorption by up to 0.01 eV (0.5%), a wider cell (where the site was the same) by 0.01 eV (0.6%), and more held layers by 0.07 eV (3.3%), where the percentages are of those energies' mean size.", "method": "Plane-wave PAW DFT in our DFT code. rev-vdW-DF2 made the structures and vibrations, from starts that learned potentials proposed, and r²SCAN+rVV10, optB88-vdW and RPBE are single points on those structures. optB88-vdW is close kin to rev-vdW-DF2, so their agreement shows little. RPBE has no dispersion, so it binds large fragments too weakly, to the slab and to each other. A star marks what is adsorbed. Energies are electronic, with no zero-point energy unless they say so. PET-MAD ran with D3 dispersion. The slab is Ru100, with its lowest 50 atoms held, in a cell of 1.59 nm² by 25 Å, with a dipole correction. Its k-mesh is 2×2 shifted for structures and 3×3 shifted for energies, which are extrapolated from a Gaussian smearing of 0.2 eV. Each energy had a search for lower electronic states. rev-vdW-DF2's also tested for a magnet, and the other methods have spin only where it found one. In a bond or a structure the slab's atoms are marked (s) and the layer's (l), and z is from the slab's highest atom under the layer alone. Atoms count as bonded within 1.22 times the sum of their covalent radii plus 0.1 Å, and hollows of different stacking aren't told apart. Wavenumbers are with the slab held still, so by the reduced mass the stretch of a bond to one of its atoms is too low, by up to about half where that atom is much the lighter. The layer is held still too, so the stretch of a heavy atom's bond to one of its light atoms can be several times too low. The layer's copies are spectators, and whatever the equation names is added to them. Every structure has that same count, which stay whole on the slab but are arranged anew, and its energy is taken against the layer alone, as its own search arranged it, which needn't be the lowest way. What is added can squeeze the spectators into the rest of a small cell, which can cost more than on a wide face at this coverage. Only a metal atom that is added, bare or in a complex, may bond to spectators, and not if one of its ligands is their like. Any other bond to one counts as another species, and so as another step. Whether such a layer would form, or last at a process's temperature, isn't tested here.", "the_layer_alone_in_rev-vdW-DF2": {"copies_by_their_bonds": {"C to 1 Ru (×2); C to 2 Ru; O to 2 Ru (×2)": 2}}, "known_errors": ["Against 9 binding energies of H, O and small molecules on Ru, Rh and Ir, derived from measurements, the mean absolute error was 0.33 eV (29% of the mean size) in rev-vdW-DF2, 0.49 (43%) in r²SCAN+rVV10, 0.33 (29%) in optB88-vdW and 0.29 (25%) in RPBE. In rev-vdW-DF2, all of them were too strong. RPBE's error is mostly that of NH₃ and two alkanes, which it binds too weakly or not at all. In rev-vdW-DF2, 7 differences between them of over 0.2 eV (0.61 on average) were 25% off, and 100% had the right sign. So rev-vdW-DF2 missed our pass mark (0.2 eV and 25%, with differences under 50% off and 85% right in sign). Trends between faces are barely tested. No measured case had a halogen, a precursor or a large ligand, or was on Mo or a compound.", "That check is of clean faces. Among spectators only two values were checked, water's binding among O on Ru and CO's barrier to burning among O on Rh (with 0.44 of a layer, against the measured 0.5), and the mean absolute error was 0.18 eV (20% of the mean size) in rev-vdW-DF2, 0.33 (37%) in r²SCAN+rVV10, 0.18 (21%) in optB88-vdW and 0.27 (30%) in RPBE. These are too few for a pass.", "A lower arrangement may exist. A fragment that is no step's reactant has seldom had such a start.", "Of 161 random states and tops on covered faces, a search twice as long from another seed found one lower by over 0.1 eV for 29 (18%), by 1.12 eV at most, and only a higher one for 25. It found one for 1 of the 2 that had none.", "In 14 random cases with no spin in the narrower cells, VASP's r²SCAN+rVV10 gave the saddles' heights over their two ends within 0.008 eV of this program's on average (1.0% of their mean size), and 0.04 eV at worst."], "search": "The learned potential PET-MAD relaxed 73 starts, and then 32 changes to the lowest. Another learned potential relaxed the lowest again. DFT relaxed 4 of the proposed structures.", "reaction": "N2H4(g) → N2H4*", "its_energy_eV": {"covered": {"rev-vdW-DF2": -2.49, "r²SCAN+rVV10": -2.66, "optB88-vdW": -2.46, "RPBE": -1.36, "range": "1.30 eV, 58% of their mean size (0.20 eV without RPBE)", "signs": "agree"}, "clean": {"rev-vdW-DF2": -1.74, "r²SCAN+rVV10": -1.91, "optB88-vdW": -1.68, "RPBE": -0.78}}, "rise_from_the_clean_face_eV": {"rev-vdW-DF2": -0.76, "r²SCAN+rVV10": -0.74, "optB88-vdW": -0.79, "RPBE": -0.58, "range": "0.21 eV, 29% of their mean size (0.05 eV without RPBE)", "signs": "agree"}, "in_rev-vdW-DF2": {"bonded": "N to 1 Ru (×2)", "bonded_on_the_clean_face": "N to 1 Ru (×2)", "bonds_to_the_slab_Å": {"N1–Ru(s)": [2.2], "N4–Ru(s)": [2.16]}, "own_bonds_Å": {"N1–H2": 1.04, "N1–H3": 1.03, "N1–N4": 1.47, "N4–H5": 1.03, "N4–H6": 1.04}, "bader_charge_e": 0.31, "bader_charges_e": {"N1": -0.7, "H2": 0.45, "H3": 0.4, "N4": -0.7, "H5": 0.41, "H6": 0.46}, "work_function_eV": {"the_layer_alone": 5.59, "with_it": 5.08}, "wavenumbers_cm-1": "178 198 219 347 452 560 623 882 1092 1107 1175 1361 1533 1551 3132 3159 3357 3385", "to_the_nearest_spectators_Å": ["H6–O(l) 1.85", "H5–O(l) 2.49"], "structure_Å": "N1 0.00 0.00 2.02; H2 0.34 0.89 2.43; H3 0.31 -0.80 2.58; N4 -1.47 0.04 1.97; H5 -1.88 -0.74 2.50; H6 -1.79 0.95 2.37; Ru(s) 0.67 -0.01 -0.08; Ru(s) -1.97 0.02 -0.13; O(l) -2.10 2.64 1.67; O(l) -4.18 -1.21 1.65"}, "notes": ["Some of the clean face's values are from a cell of another width."], "run_times": ["a search for a fragment's layers with the learned potential PET-MAD (212 atoms): 6,185 s on 16 vCPUs (AMD EPYC).", "anneals by molecular dynamics, and relaxations with a learned potential, and not DFT (128 atoms): 89 s on one shared H100.", "relaxations with a learned potential, and not DFT, 2 runs (128 to 134 atoms): 1 to 2 s each on one shared H100.", "rev-vdW-DF2 relaxation of a slab in our DFT code, 8 runs (128 to 134 atoms): 179 to 726 s each on 16 vCPUs (AMD EPYC, Intel Xeon).", "a run of our DFT code that needed more memory (128 atoms): 363 s on 16 vCPUs (AMD EPYC).", "rev-vdW-DF2 single point on a slab in our DFT code, with a search for lower electronic states (128 atoms): 447 s on 32 vCPUs (AMD EPYC).", "a search for a fragment's poses with the learned potential PET-MAD (106 atoms): 143 s on 16 vCPUs (AMD EPYC).", "a search for a fragment's poses among spectators with the learned potential PET-MAD (134 atoms): 667 s on 16 vCPUs (Intel Xeon).", "rev-vdW-DF2 single point on a slab in our DFT code, with a search for lower electronic states, 3 runs (128 to 134 atoms): 69 to 1,332 s each on 16 vCPUs (AMD EPYC).", "r²SCAN+rVV10 single point on a slab in our DFT code, with a search for lower electronic states, 2 runs (128 to 134 atoms): 574 to 594 s each on 16 vCPUs (Intel Xeon).", "optB88-vdW single point on a slab in our DFT code, with a search for lower electronic states, 2 runs (128 to 134 atoms): 139 to 141 s each on 16 vCPUs (AMD EPYC).", "RPBE single point on a slab in our DFT code, with a search for lower electronic states, 2 runs (128 to 134 atoms): 119 to 191 s each on 16 vCPUs (AMD EPYC, Intel Xeon).", "rev-vdW-DF2 force constants of an adsorbate by finite differences in our DFT code (134 atoms): 2,107 s on 16 vCPUs (Intel Xeon)."]}